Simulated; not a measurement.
{"formula": "CaGaTeO5", "space_group": "C2/c", "property": "optical response and colour of a metal", "method": {"name": "r²SCAN", "program": "dft", "known_error": "In our tests on 21 metals, its reflectance near 633 nm missed the measured one by 4 percentage points in the median, but by 19 to 28 in copper, TiN and AuAl₂, and in an earlier test by 38 in VN."}, "notes": ["The spectrum is that of independent particles, without local fields or spin–orbit coupling. The free electrons' damping isn't calculated, but taken as 0.1 eV. The transitions between bands are smeared by 0.1 eV, and their lifetimes, which would smooth peaks and dips, are left out.", "A reflectance is a flat surface's at normal incidence, and the colour is that of its mirror reflection in daylight. They and ε are means over polarisations. The film is free-standing and has that mean ε, and the sunlight is AM1.5G. The sphere is far smaller than the wavelength, and a value for a range is a mean over photon energy. The dip is the lowest clear local minimum from 390 to 750 nm, and its place is only rough."], "caution": "Some of these results are doubtful; see the notes after them.", "structure": {"cell": {"a": 6.834, "b": 9.178, "c": 7.538, "beta": 114.71}, "sites": [["Ca", "4e", 0, 0.3336, 0.25], ["Ga", "4e", 0, 0.6843, 0.25], ["Te", "4a", 0, 0, 0], ["O", "4e", 0, 0.0746, 0.25], ["O", "8f", 0.1117, 0.2051, 0.61], ["O", "8f", 0.1857, 0.4485, 0.9227]], "relaxed_in": "r²SCAN", "starting_structure": "a calculated one from the Alexandria database"}, "values": {"unscreened_plasma_energy_of_free_electrons_eV": null, "polarisation_of_plasmon_and_onset": "none, as they are those of the mean ε", "lowest_plasmon_eV": null, "interband_onset_eV": null, "reflectance_percent": {"450 nm": 14, "550 nm": 11, "633 nm": 9, "650 nm": 8}, "permittivity_at_633_nm": {"ε1": 3.5, "ε2": 0.04}, "dip_in_reflectance": {"wavelength_nm": 710, "reflectance_percent": 8}, "interband_ε2": {"0.5 eV": 6.3, "0.75 eV": 1.4, "1 eV": 0.6, "1.25 eV": 0.41, "1.5 eV": 0.17, "2 eV": 0.01, "3 eV": 0.23, "5 eV": 1.3}, "colour_CIELAB": {"L*": 39, "a*": 0, "b*": -9, "C*": 9}, "sunlight_absorbed_by_an_opaque_piece_percent": 79, "daylight_through_a_10_nm_film_percent": 97, "width_of_hyperbolic_range_eV": 1.05, "absorption_of_a_small_sphere_in_water_um2_per_um3": {"400 to 700 nm": 0.28, "700 to 1350 nm": 11}, "mean_interband_ε2_from_800_to_2500_nm": 1.1}, "ground_state": {"method": "r²SCAN", "program": "dft", "energy_above_hull_meV_per_atom": 136, "magnetic_order": "none"}, "notes_on_the_results": {"notes": ["In this method it is a semimetal, whose few free carriers depend on how the Fermi level is smeared. Their plasma energy comes out about 1.5 eV (2.3 along c, 0.9 along b and 0.6 perpendicular to the bc plane), which is too rough to count as a value, and the plasmon gets none either.", "Up to 8 eV, the mean ε₂ of the transitions between bands has a local peak of 3.6 at 3.4 eV. It is already over 1 at 0.3 eV, the lowest energy that is looked at, so no onset is given. But it falls under 1 higher up. Counting only energies below 5 eV, it stays there longest from 0.84 eV, and that stretch ends at 3.09 eV.", "At 633 nm, by axis, ε is 1.6 + 0.07i along c, 4.2 + 0.03i along b and 4.5 + 0.02i perpendicular to the bc plane. Depending on the polarisation, the reflectance runs from 2 to 13%, a contrast of 12 points by the unrounded values.", "Between 0.5 and 5 eV, a small sphere of it in water absorbs with its most prominent peak at 1.17 eV, where its cross-section for each volume is 67 μm² per μm³ and ε is −3.5 + 0.64i for the polarisation that absorbs most. The sphere's plasmon needs ε₁ near −3.5 and a small ε₂.", "From 0.48 eV to 1.53 eV the crystal is hyperbolic: ε₁ is negative for one polarisation and positive for another, and in both larger in size than ε₂. The loss matters least at 1.08 eV, where ε is −4.9 + 0.87i along c and 3.8 + 0.33i perpendicular to the bc plane. Its lower end is set by the positive ε₁, and just beyond it ε is 1.9 + 2.1i perpendicular to the bc plane. Its upper end is set by the negative ε₁, and just beyond it ε is −0.16 + 0.19i along c.", "The remaining notes are on the crystal's structure and ground state.", "By the formula's charges, its Te has a partly filled s shell, so in the real crystal those ions may split into two valences and open a gap. In our tests BaBiO₃, SrBiO₃ and BiO₂ were metals with one Bi site, but had gaps in lower forms with two."]}, "run_times": {"this_property": ["r²SCAN single point with independent-particle optics (16 atoms, 288 k-points, 72-point k-mesh for the optics, 148 bands, k·p interpolation between the k-points): 29 s on 16 vCPUs (AMD EPYC)."]}}